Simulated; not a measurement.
{"formula": "Ag2RhF6", "space_group": "P2_1/c", "property": "magnetic ground state among collinear orders", "method": {"name": "r²SCAN", "program": "dft", "known_error": "On oxides and halides that come out as metals without a U in our tests, it told rightly whether a magnet has a net moment or is an antiferromagnet in 25 of 44, and gave moments to 32 of 38 that have no magnetic order. Its competing phases and elements may have used any of our builds. Put on one zero, their energies agreed within 0.13 meV per atom in nine of ten, but about one magnetic run in fifty ended in another state."}, "notes": ["The moments are spins alone, and a site's is that within a sphere whose radius is about 0.4 of its atom's shortest bond. That holds only a third to three quarters of a 4d or 5d ion's spin.", "A label such as F1 counts that element's sites, in the structure's order.", "Without a U, r²SCAN can turn an insulating oxide or halide with moments into a metal.", "r²SCAN can give a metal moments that are too large, or that the real one lacks, and can choose the wrong order."], "caution": "Some of these results are doubtful; see the notes after them.", "values": {"magnetic_order": "ferromagnetic", "kind_of_order_is_decided_in_this_method": true, "net_moment_μB_per_formula_unit": 1.0, "magnetisation_T": 0.083, "site_moments_μB": {"Ag": 0.14, "Rh": 0.35, "F1": 0.06, "F2": 0.04}, "spin_polarisation_at_fermi_level_percent": -99, "whole_band_gap_of_the_insulating_spin_eV": 2.67, "list_of_orders": [{"order": "parallel spins", "energy_meV_per_magnetic_atom": 0}, {"order": "spins opposed in none of the Rh–Rh pairs at 5.64 Å, none at 5.72 Å and half at 5.91 Å", "energy_meV_per_magnetic_atom": 6.8}, {"order": "spins opposed in none of the Rh–Rh pairs at 5.64 Å, none at 5.72 Å and all at 5.91 Å", "energy_meV_per_magnetic_atom": 16.0}, {"order": "spins opposed in none of the Rh–Rh pairs at 5.64 Å, half at 5.72 Å and all at 5.91 Å", "energy_meV_per_magnetic_atom": 19.9}, {"order": "spins opposed in all of the Rh–Rh pairs at 5.64 Å, half at 5.72 Å and all at 5.91 Å", "energy_meV_per_magnetic_atom": 24}]}, "structure": {"cell": {"a": 5.913, "b": 5.642, "c": 9.952, "beta": 121.71}, "sites": [["Ag", "4e", 0.3147, 0.0557, 0.7894], ["Rh", "2a", 0, 0, 0], ["F", "4e", 0.0285, 0.1275, 0.1892], ["F", "4e", 0.2984, 0.1899, 0.034], ["F", "4e", 0.2675, 0.7405, 0.6241]], "relaxed_in": "r²SCAN", "starting_structure": "a calculated one from the Alexandria database"}, "ground_state": {"method": "r²SCAN", "program": "dft", "energy_above_hull_meV_per_atom": 13}, "notes_on_the_results": {"notes": ["By their coarse meshes of k-points, the list's energies can be several meV off.", "The polarisation is averaged over about 0.1 eV, and is negative since it favours the minority spin.", "The crystal's relaxation moved far from the starting structure.", "Started from a learned potential's guess instead, DFT relaxes the crystal into another form, with space group P2_1/c and 14.93 Å³ per atom, which is 5 meV per atom lower. That form is ferromagnetic, with moments of up to 0.47 μB within atomic spheres.", "The crystal lies 13 meV per atom above another structure of this formula, one from OQMD in space group P4_2/mnm.", "This is the lowest state found from 16 collinear starts. The list's distances and energies, per Rh, are from rougher runs with fewer k-points, on the structure relaxed from parallel spins. With the two compared states relaxed and with the full k-points, the best other state of this shape (spins opposed in none of the pairs at 5.64 Å, none at 5.72 Å and all at 5.91 Å) lies 13.6 meV per Rh higher. An order that turns over less often, as with two layers up and two down, or unevenly, as with one spin in four, lies closer to parallel spins, at +6.9 meV per Rh with the full k-points, but isn't counted as the best other state. The list leaves out further states, from +23 up.", "From the starting structure, an opposed order ends in a cell of another shape, which differs from this one by a strain of up to 2%, and lies 11.7 meV per Rh above the ground state. That isn't a coupling of the spins.", "It is a half-metal, with its gap in the majority spin.", "The ground state leaves out spin–orbit coupling, which is strong on Rh, and can change or remove the moments, and with them the order and any gap."]}}